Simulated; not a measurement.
{"formula": "La4RhPt", "space_group": "P2_1/m", "property": "plasma frequency and Fermi velocity", "method": {"name": "r²SCAN", "program": "The DFT code and BoltzTraP2 26.3.1", "known_error": "In our tests on 28 metals, its plasma frequencies missed the measured ones by 13% in the median and were mostly too high, most of all in the magnets Fe and FeSn, at 1.7 and 2.6 times the measured."}, "notes": ["BoltzTraP2 interpolated the bands from 3287 irreducible k-points. The sums over the Fermi surface are at 300 K, without spin–orbit coupling. The plasma frequency is Drude's, unscreened. All electrons are taken to have one mean free path λ, which isn't calculated. Correlations that make electrons heavier are left out."], "values": {"plasma_frequency_eV": 3.25, "rms_fermi_velocity_1e5_m_per_s": 3.52, "resistivity_times_mean_free_path_1e-16_ohm_m2": 17.5, "lowest_plasma_frequency_eV": 2.92, "highest_plasma_frequency_eV": 3.59, "resistivity_times_mean_free_path_along_best_axis_1e-16_ohm_m2": 14.5, "resistivity_times_mean_free_path_along_worst_axis_1e-16_ohm_m2": 20.7}, "structure": {"cell": {"a": 6.614, "b": 7.094, "c": 7.98, "beta": 107.55}, "sites": [["La", "2e", 0.0558, 0.25, 0.395], ["La", "2e", 0.0607, 0.25, 0.8846], ["La", "4f", 0.4946, 0.0015, 0.2524], ["Rh", "2e", 0.7565, 0.25, 0.5657], ["Pt", "2e", 0.7283, 0.25, 0.0568]], "relaxed_in": "r²SCAN", "starting_structure": "a calculated one from the Alexandria database"}, "ground_state": {"method": "r²SCAN", "program": "dft", "energy_above_hull_meV_per_atom": 38, "magnetic_order": "none"}, "notes_on_the_results": {"notes": ["The plasma frequency is 3.59 eV at 3° from c, 3.21 at 3° from the normal to the bc plane and 2.92 along b, with a root mean square of 3.25. On their own k-mesh, these sums have 0.97 states per eV and atom at the Fermi level.", "The resistivity times λ is 14.5 × 10⁻¹⁶ Ω m² along c, 18.4 normal to the bc plane and 20.7 along b, with a harmonic mean of 17.5."]}, "run_times": {"this_property": ["r²SCAN single point with band energies, 12 runs (12 atoms, 120 k-points): from 11 s (bands at 66 k-points) to 87 s (bands at 1,095 k-points) on 16 vCPUs (AMD EPYC), summing to 9.4 min.", "BoltzTraP2, band interpolation and Boltzmann transport, 4 runs (12 atoms, 10 bands): from 3 s (66 irreducible k-points) to 10 s (1,222 irreducible k-points) on 4 vCPUs (Intel Xeon), summing to 23 s.", "BoltzTraP2, band interpolation and Boltzmann transport (12 atoms, 10 bands, 3,287 irreducible k-points): 30 s on 32 vCPUs (AMD EPYC).", "Together these used 2.8 vCPU-hours."]}}